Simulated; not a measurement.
{"formula": "Ti8Sn4ON3", "space_group": "P-3m1", "property": "optical response and colour of a metal", "method": {"name": "r²SCAN", "program": "dft", "known_error": "In our tests on 21 metals, its reflectance near 633 nm missed the measured one by 4 percentage points in the median, but by 19 to 28 in copper, TiN and AuAl₂, and in an earlier test by 38 in VN."}, "notes": ["The spectrum is that of independent particles, without local fields or spin–orbit coupling. The free electrons' damping isn't calculated, but taken as 0.1 eV. The transitions between bands are smeared by 0.1 eV, and their lifetimes, which would smooth peaks and dips, are left out.", "A reflectance is a flat surface's at normal incidence, and the colour is that of its mirror reflection in daylight. They and ε are means over polarisations. The film is free-standing and has that mean ε, and the sunlight is AM1.5G. The sphere is far smaller than the wavelength, and a value for a range is a mean over photon energy.", "The lowest plasmon is taken as the first energy at which ε₁ rises through zero with an ε₂ under 2, or under 5 if that zero is sharp. The strongest peak of energy loss can lie far higher. Over 8 eV ε₁ often grazes zero, so the plasmon can be many eV wide, and another zero could have counted. Its energy hasn't been tested against measurement."], "values": {"unscreened_plasma_energy_of_free_electrons_eV": 4.68, "least_unscreened_plasma_energy_over_polarisations_eV": 2.65, "polarisation_of_plasmon_and_onset": "across c", "lowest_plasmon_eV": 15.5, "interband_onset_eV": null, "reflectance_percent": {"450 nm": 48, "550 nm": 55, "633 nm": 53, "650 nm": 53}, "permittivity_at_633_nm": {"ε1": -0.6, "ε2": 19}, "interband_ε2": {"0.5 eV": 57, "0.75 eV": 41, "1 eV": 31, "1.25 eV": 28, "1.5 eV": 21, "2 eV": 18, "3 eV": 11, "5 eV": 9.5}, "plasmonic_quality_−ε1/ε2_at_633_nm": 0.03, "colour_CIELAB": {"L*": 79, "a*": -4, "b*": 6, "C*": 7}, "sunlight_absorbed_by_an_opaque_piece_percent": 40, "daylight_through_a_10_nm_film_percent": 24, "width_of_hyperbolic_range_eV": 0.0, "absorption_of_a_small_sphere_in_water_um2_per_um3": {"400 to 700 nm": 18, "700 to 1350 nm": 5.7}, "mean_interband_ε2_from_800_to_2500_nm": 34}, "structure": {"cell": {"a": 3.161, "c": 26.771}, "sites": [["Ti", "2d", "1/3", "2/3", 0.0402], ["Ti", "2d", "1/3", "2/3", 0.2105], ["Ti", "2d", "1/3", "2/3", 0.539], ["Ti", "2d", "1/3", "2/3", 0.7111], ["Sn", "2d", "1/3", "2/3", 0.3749], ["Sn", "2d", "1/3", "2/3", 0.8755], ["O", "1a", 0, 0, 0], ["N", "1b", 0, 0, 0.5], ["N", "2c", 0, 0, 0.2498]], "relaxed_in": "r²SCAN", "starting_structure": "a calculated one, made by putting other elements into a structure from the Materials Project or the Crystallography Open Database and relaxing it with the learned potential PET-OMat"}, "ground_state": {"method": "r²SCAN", "program": "dft", "energy_above_hull_meV_per_atom": 56, "magnetic_order": "none"}, "notes_on_the_results": {"notes": ["The free electrons' plasma energy is 4.68 eV (5.4 across c and 2.6 along c). The plasmon is given for light polarised across c, where the crystal conducts best. That polarisation's ε₁ first rises through zero at 2.96 eV, but with an ε₂ of 11 that is too damped to count as a plasmon. The lowest zero that is sharp, or has little loss, is the plasmon at 15.50 eV.", "Up to 8 eV, the mean ε₂ of the transitions between bands has a local peak of 14 at 4.4 eV. For light polarised across c, the ε₂ of the transitions between bands is already over 1 at 0.3 eV, the lowest energy that is looked at, so no onset is given. A clear window, in which it stays under 1 just above the plasmon, is looked for only where the plasmon lies under 5 eV.", "At 633 nm, depending on the polarisation, it reflects 52% across c and 55% along c, a contrast of 3 points.", "The absorption of a small sphere of it in water has no strong, clear peak between 0.5 and 5 eV, but rises to 54 μm² per μm³ by 5 eV. The sphere's plasmon needs ε₁ near −3.5 and a small ε₂.", "From 4.22 eV to 4.89 eV, ε₁ is negative for one polarisation and positive for another, and that is the widest of several such stretches. But to count as hyperbolic it has to be larger in size than ε₂ in both, and no such range is 0.05 eV wide. Within that stretch it comes nearest at 4.47 eV, where ε is −3.0 + 15i across c and 2.5 + 12i along c."]}, "run_times": {"this_property": ["r²SCAN single point with independent-particle optics (16 atoms, 392 k-points, 203 bands, k·p interpolation between the k-points): 70 s on 16 vCPUs (AMD EPYC)."]}}